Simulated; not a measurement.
{"series": "The I1 stacking fault on (0 0 0 1) in hcp Ti, by normal strain", "what_changes": "the normal strain", "about": "These values are gathered from the members' own records, and the series may have further members that aren't given here. A pair of members is compared in the methods that have both. The methods disagree on it if two put it in opposite orders, each by more than any stated margin, and it's otherwise too close to tell if one is within that margin. Signs are counted likewise. A percentage is null where the mean size is within the margin. Agreement between methods doesn't show that they're right.", "quantities": [{"quantity": "the fault's energy, in mJ/m²", "methods_and_checks": [{"for": ["−3% of normal strain", "+3% of normal strain"], "about": "r²SCAN relaxed a member in the DFT code, with plane waves and PAW, and any other functional is a single point on that structure, scaled to its own volume but for HSE06 and TASK. The strain lies along the normal, with the plane's lattice held. Every functional's energy is at r²SCAN's constant normal stress, and counts the work done against that, which is most of the strain's effect, so their agreement on it says little. Against measured intrinsic faults in eight fcc metals, three of them from compilations, the median error was 7% (11 mJ/m²) in r²SCAN, 9% in PBEsol and 21% in RPBE. Other stackings weren't checked, nor any hcp metal but Co. The effect of strain or of carriers hasn't been checked against measurements."}, {"for": ["none"], "about": "r²SCAN relaxed a member in the DFT code, with plane waves and PAW, and any other functional is a single point on that structure, scaled to its own volume but for HSE06 and TASK. Against measured intrinsic faults in eight fcc metals, three of them from compilations, the median error was 7% (11 mJ/m²) in r²SCAN, 9% in PBEsol and 21% in RPBE. Other stackings weren't checked, nor any hcp metal but Co."}], "members": [{"member": "−3% of normal strain", "r2SCAN": 217.0, "PBEsol": 204.0, "RPBE": 188.0, "LDA": 213.0}, {"member": "none", "r2SCAN": 186.0, "PBEsol": 181.0, "RPBE": 161.0, "LDA": 194.0}, {"member": "+3% of normal strain", "r2SCAN": 158.0, "PBEsol": 161.0, "RPBE": 137.0, "LDA": 176.0}], "agreement": {"margin": 2.0, "all methods": {"on_each_member's_sign": {"agree": 3, "disagree": 0}, "on_each_pair's_order": {"agree": 3, "disagree": 0}}, "PBEsol against r2SCAN": {"on_each_member's_sign": {"agree": 3, "disagree": 0}, "on_each_pair's_order": {"agree": 3, "disagree": 0}, "mean_difference": -5.0, "mean_absolute_difference_as_percent_of_the_mean_size": 3.7, "mean_absolute_difference_in_changes_between_members_as_percent_of_their_mean_size": 27.1}, "RPBE against r2SCAN": {"on_each_member's_sign": {"agree": 3, "disagree": 0}, "on_each_pair's_order": {"agree": 3, "disagree": 0}, "mean_difference": -25.0, "mean_absolute_difference_as_percent_of_the_mean_size": 13.4, "mean_absolute_difference_in_changes_between_members_as_percent_of_their_mean_size": 13.6}, "LDA against r2SCAN": {"on_each_member's_sign": {"agree": 3, "disagree": 0}, "on_each_pair's_order": {"agree": 3, "disagree": 0}, "mean_difference": 7.33, "mean_absolute_difference_as_percent_of_the_mean_size": 5.3, "mean_absolute_difference_in_changes_between_members_as_percent_of_their_mean_size": 37.3}}}]}